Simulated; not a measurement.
{"formula": "C7H7NO2", "space_group": "P2_1", "property": "Bader charges", "method": {"name": "r²SCAN+rVV10, with Bader's analysis of the density", "program": "our DFT code", "known_error": "In our tests on over 100 crystals, our DFT code's and VASP's mean charges of an element differed by 0.01 e in the median, and by about 0.3 e at most, in perchlorates, where our DFT code's match a calculation with all the electrons."}, "notes": ["Sites are numbered by element in the order of the structure's list, and are given only where an element's atoms differ by 0.05 e or more.", "A Bader charge is not an oxidation state: in a salt it's usually smaller, and in an alloy it also counts how the atoms share the space.", "Our own script averages the atoms' charges, and gives any maximum of the density on a bond between two like atoms of a non-metal or metalloid to those atoms.", "The remaining notes are on the crystal's structure and ground state.", "In a crystal of molecules, the gap in r²SCAN+rVV10 was typically 35 to 45% narrower than by G₀W₀ in our tests."], "values": {"mean_charges_e": {"C": 0.39, "H": 0.15, "O": -1.24, "N": -1.33}, "charges_of_unlike_sites_e": {"C1": 1.7, "C2": 0.56, "C3": 0.0, "C4": -0.01, "C5": 0.52, "C6": -0.01, "C7": -0.02, "H1": 0.08, "H2": 0.64, "H3": 0.07, "H4": 0.1, "H5": 0.03, "H6": 0.06, "H7": 0.11}, "mean_basin_volumes_Å3": {"C": 8.8, "H": 5.4, "O": 17.2, "N": 14.3}}, "structure": {"cell": {"a": 3.672, "b": 13.637, "c": 5.926, "beta": 92.68}, "sites": [["C", "2a", 0.0011, 0, 0.4578], ["C", "2a", 0.0875, 0.6778, 0.4679], ["C", "2a", 0.1286, 0.581, 0.3989], ["C", "2a", 0.2803, 0.5649, 0.1913], ["C", "2a", 0.3351, 0.7388, 0.1447], ["C", "2a", 0.3843, 0.6442, 0.0638], ["C", "2a", 0.4452, 0.8268, 0.0157], ["H", "2a", 0.0333, 0.1936, 0.3722], ["H", "2a", 0.0636, 0.8576, 0.45], ["H", "2a", 0.2086, 0.8714, 0.9648], ["H", "2a", 0.3158, 0.491, 0.1304], ["H", "2a", 0.4148, 0.3064, 0.1355], ["H", "2a", 0.3783, 0.3737, 0.8774], ["H", "2a", 0.5079, 0.632, 0.9039], ["O", "2a", 0.048, 0.4124, 0.4538], ["O", "2a", 0.1434, 0.0145, 0.2787], ["N", "2a", 0.1864, 0.7543, 0.3456]], "relaxed_in": "r²SCAN+rVV10", "starting_structure": "a measured one from the Crystallography Open Database"}, "ground_state": {"method": "r²SCAN+rVV10", "program": "our DFT code", "energy_above_hull_meV_per_atom": 169, "magnetic_order": "none"}, "notes_on_the_results": {"notes": ["The remaining notes are on the crystal's structure and ground state.", "Its volume ends 8% smaller than in the measured structure from which it began. The calculation leaves out thermal and zero-point expansion."]}, "run_times": {"this_property": ["Our DFT code, r²SCAN+rVV10 single point with Bader charges (34 atoms, 128 k-points): 17 s on 16 vCPUs (AMD EPYC)."]}}